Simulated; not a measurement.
{"series": "Pt(CH3)2(cod)* → Pt(CH3)(cod)* + CH3* (cod is 1,5-cyclooctadiene, C8H12), on the clean faces of conductors", "what_changes": "the face", "about": "These values are gathered from the members' own records, and the series may have further members that aren't given here. A pair of members is compared in the methods that have both. The methods disagree on it if two put it in opposite orders, each by more than any stated margin, and it's otherwise too close to tell if one is within that margin. Signs are counted likewise. A percentage is null where the mean size is within the margin. Agreement between methods doesn't show that they're right.", "quantities": [{"quantity": "the reaction's energy, in eV", "methods_and_checks": ["Plane-wave PAW DFT. rev-vdW-DF2 made the structures and vibrations, from starts that learned potentials proposed, and r²SCAN+rVV10, optB88-vdW and RPBE are single points on those structures. optB88-vdW is close kin to rev-vdW-DF2, so their agreement shows little, and RPBE has no dispersion, so it binds large fragments too weakly. A star marks what is adsorbed. Each fragment is alone in its cell on a clean face, where a film that grows is crowded and rough. Energies are electronic, with no zero-point energy unless they say so. Against 9 binding energies of H, O and small molecules on Ru, Rh and Ir, derived from measurements, the mean absolute error was 0.33 eV (29% of the mean size) in rev-vdW-DF2, 0.49 (43%) in r²SCAN+rVV10, 0.33 (29%) in optB88-vdW and 0.29 (25%) in RPBE. In rev-vdW-DF2, all of them were too strong. RPBE's error is mostly that of NH₃ and two alkanes, which it binds too weakly or not at all. In rev-vdW-DF2, 7 differences between them of over 0.2 eV (0.61 on average) were 25% off, and 100% had the right sign. So rev-vdW-DF2 missed our pass mark (0.2 eV and 25%, with differences under 50% off and 85% right in sign). Trends between faces are barely tested. No measured case had a halogen, a precursor or a large ligand, or was on Mo or a compound. In all 26 whole reactions that were checked against tabulated enthalpies (of metal halides, carbonyls and RuO₄), all four methods put the way from the gaseous precursor to the film too far uphill, by a mean 1.6 to 1.9 eV a molecule (47% to 57% of the mean size). Their spread doesn't show this error, and how it's shared among the steps is unknown."], "members": [{"member": "Pt(111)", "rev-vdW-DF2": -0.61, "r²SCAN+rVV10": -0.64, "optB88-vdW": -0.59, "RPBE": -0.8}, {"member": "PtSi(011)", "rev-vdW-DF2": -1.43, "r²SCAN+rVV10": -1.63, "optB88-vdW": -1.37, "RPBE": -1.61}], "agreement": {"margin": 0.05, "all methods but RPBE": {"on_each_member's_sign": {"agree": 2, "disagree": 0}, "on_each_pair's_order": {"agree": 1, "disagree": 0}}, "all methods": {"on_each_member's_sign": {"agree": 2, "disagree": 0}, "on_each_pair's_order": {"agree": 1, "disagree": 0}}, "r²SCAN+rVV10 against rev-vdW-DF2": {"on_each_member's_sign": {"agree": 2, "disagree": 0}, "on_each_pair's_order": {"agree": 1, "disagree": 0}, "mean_difference": -0.115, "mean_absolute_difference_as_percent_of_the_mean_size": 11.3, "mean_absolute_difference_in_changes_between_members_as_percent_of_their_mean_size": 20.7}, "optB88-vdW against rev-vdW-DF2": {"on_each_member's_sign": {"agree": 2, "disagree": 0}, "on_each_pair's_order": {"agree": 1, "disagree": 0}, "mean_difference": 0.04, "mean_absolute_difference_as_percent_of_the_mean_size": 3.9, "mean_absolute_difference_in_changes_between_members_as_percent_of_their_mean_size": 4.9}, "RPBE against rev-vdW-DF2": {"on_each_member's_sign": {"agree": 2, "disagree": 0}, "on_each_pair's_order": {"agree": 1, "disagree": 0}, "mean_difference": -0.185, "mean_absolute_difference_as_percent_of_the_mean_size": 18.1, "mean_absolute_difference_in_changes_between_members_as_percent_of_their_mean_size": 1.2}}}, {"quantity": "the barrier, as the rise from the reactants to the highest of them, the top and the products, in eV", "methods_and_checks": ["Plane-wave PAW DFT. rev-vdW-DF2 made the structures and vibrations, from starts that learned potentials proposed, and r²SCAN+rVV10, optB88-vdW and RPBE are single points on those structures. optB88-vdW is close kin to rev-vdW-DF2, so their agreement shows little, and RPBE has no dispersion, so it binds large fragments too weakly. A star marks what is adsorbed. Each fragment is alone in its cell on a clean face, where a film that grows is crowded and rough. Energies are electronic, with no zero-point energy unless they say so. Against 15 barriers of small molecules on Ru, Rh, Ir and NiAl, derived from measurements (three are those of functionals that match molecular beams, one of them RPBE), the mean absolute error was 0.41 eV (46% of the mean size) in rev-vdW-DF2, 0.50 (55%) in r²SCAN+rVV10, 0.35 (39%) in optB88-vdW and 0.16 (18%) in RPBE. On average rev-vdW-DF2 put the 7 from the gas 0.56 eV (77%) too low, the 5 splittings on the surface 0.29 eV (31%) too low and the 3 recombinations 0.28 eV (22%) too high. In rev-vdW-DF2, 29 differences between them of over 0.2 eV (0.87 on average) were 58% off, and 86% had the right sign. So rev-vdW-DF2 missed our pass mark (0.2 eV and 25%, with differences under 50% off and 85% right in sign). RPBE met it. Trends between faces are barely tested. No measured case had a halogen, a precursor or a large ligand, or was on Mo or a silicide. In all 26 whole reactions that were checked against tabulated enthalpies (of metal halides, carbonyls and RuO₄), all four methods put the way from the gaseous precursor to the film too far uphill, by a mean 1.6 to 1.9 eV a molecule (47% to 57% of the mean size). Their spread doesn't show this error, and how it's shared among the steps is unknown."], "members": [{"member": "Pt(111)", "note": "On PET-MAD the molecule broke as it landed in 38 of 112 tries, so it probably also has a faster way to split than this one.", "rev-vdW-DF2": 0.6, "r²SCAN+rVV10": 0.59, "optB88-vdW": 0.64, "RPBE": 0.66}, {"member": "PtSi(011)", "note": "The reactants are still whole on both sides of this saddle, so it only changes how they're bound. On PET-MAD the molecule broke as it landed in 43 of 112 tries, so it probably also has a faster way to split than this one.", "rev-vdW-DF2": 0.39, "r²SCAN+rVV10": 0.42, "optB88-vdW": 0.44, "RPBE": 0.42}], "agreement": {"margin": 0.05, "all methods but RPBE": {"on_each_member's_sign": {"agree": 2, "disagree": 0}, "on_each_pair's_order": {"agree": 1, "disagree": 0}}, "all methods": {"on_each_member's_sign": {"agree": 2, "disagree": 0}, "on_each_pair's_order": {"agree": 1, "disagree": 0}}, "r²SCAN+rVV10 against rev-vdW-DF2": {"on_each_member's_sign": {"agree": 2, "disagree": 0}, "on_each_pair's_order": {"agree": 1, "disagree": 0}, "mean_difference": 0.01, "mean_absolute_difference_as_percent_of_the_mean_size": 4.0, "mean_absolute_difference_in_changes_between_members_as_percent_of_their_mean_size": 19.0}, "optB88-vdW against rev-vdW-DF2": {"on_each_member's_sign": {"agree": 2, "disagree": 0}, "on_each_pair's_order": {"agree": 1, "disagree": 0}, "mean_difference": 0.045, "mean_absolute_difference_as_percent_of_the_mean_size": 9.1, "mean_absolute_difference_in_changes_between_members_as_percent_of_their_mean_size": 4.8}, "RPBE against rev-vdW-DF2": {"on_each_member's_sign": {"agree": 2, "disagree": 0}, "on_each_pair's_order": {"agree": 1, "disagree": 0}, "mean_difference": 0.045, "mean_absolute_difference_as_percent_of_the_mean_size": 9.1, "mean_absolute_difference_in_changes_between_members_as_percent_of_their_mean_size": 14.3}}}]}